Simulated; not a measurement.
{"formula": "SrPb2MnBr8", "space_group": "P2/m", "property": "refractive index and optical absorption", "method": {"name": "r²SCAN+U+rVV10 by independent particles, moved to HSE06's gap, without excitons, local fields, phonons or spin–orbit coupling", "program": "dft", "known_error": "We have no test on magnets, and in our tests on 54 other crystals with direct gaps over 1.2 eV, it missed the refractive index measured below the gap by 3% on average."}, "notes": ["In a magnet one shift for all transitions is crude, and those within an ion's own shell, which colour many such crystals, are missing. If p, d or f levels of Pb form a band edge, spin–orbit coupling mixes them, which can brighten a weak or forbidden transition, though not one that parity forbids, and can shrink the spread between polarisations.", "Spin–orbit coupling, which is left out, narrows the band gap by an estimated 0.68 eV, and may move the onsets by as much. A solar cell's efficiency could be far from this one.", "The onsets share the error of HSE06's gap. In our tests on 44 magnetic insulators of 3d metals, HSE06 missed the measured gap, mostly an edge of absorption, by 0.7 eV on average, and was usually too wide.", "The remaining notes are on the crystal's structure and ground state.", "In our tests on five chlorides and bromides, the gap in r²SCAN with a U was up to 1.5 eV too narrow.", "With spin–orbit coupling a gap in r²SCAN+U+rVV10 is usually too narrow, so it needn't be nearer the real one than the gap without.", "r²SCAN+U+rVV10 can choose the wrong magnetic order, or give one to a crystal that really has none."], "values": {"refractive_index_at_long_wavelengths": 2.04, "electronic_permittivity": 4.16, "refractive_index_at_589_nm": 2.12, "refractive_index_at_589_nm_by_polarisation": {"at 31° from c": 2.11, "at 32° from a": 2.13, "along b": 2.13}, "birefringence_at_long_wavelengths": 0.019, "birefringence_at_589_nm": 0.017, "abbe_number": 17, "onset_of_direct_absorption_at_1_per_μm_eV": 4.05, "onset_above_band_gap_eV": 0.18, "onset_of_direct_absorption_at_10_per_μm_eV": 4.42, "direct_absorption_at_589_nm_per_μm": 0, "efficiency_of_an_ideal_solar_cell_0.5_μm_thick_by_direct_absorption_percent": 0.0}, "structure": {"cell": {"a": 6.622, "b": 8.728, "c": 6.983, "beta": 90.39}, "sites": [["Sr", "1a", 0, 0, 0], ["Pb", "2l", 0.5, 0.2636, 0.5], ["Mn", "1b", 0, 0.5, 0], ["Br", "2m", 0.2504, 0, 0.6419], ["Br", "2n", 0.2228, 0.5, 0.6731], ["Br", "4o", 0.2397, 0.2761, 0.1417]], "relaxed_in": "r²SCAN+U+rVV10 (U = 1.7 eV on Mn)", "starting_structure": "a calculated one from the Alexandria database"}, "ground_state": {"method": "r²SCAN+U+rVV10", "program": "dft", "energy_above_hull_meV_per_atom": 59, "magnetic_order": "antiferromagnetic"}, "notes_on_the_results": {"notes": ["Every transition is moved up by 0.46 eV, which makes the least direct gap 3.87 eV, as in HSE06. That is also its band gap.", "The transition across r²SCAN+U+rVV10's least direct gap is forbidden or nearly so: its Kane energy 2|p|²/m is under 0.01 eV. The first transition at that point whose mean Kane energy is 1 eV or more lies 0.51 eV higher.", "Some polarisation reaches 1 per μm at 4.01 eV, and at 4.28 eV all of them do, a spread of 0.28 eV. The first polarisation lies at 25° from c and the last at 14° from a, 79° apart.", "Up to 11 eV, the mean ε₂, smoothed by 0.1 eV, has peaks of 7.5 at 5.6 eV and 3.9 at 10.1 eV."]}, "run_times": {"this_property": ["HSE06 single point with band energies (24 atoms, 8 k-points, bands at 5 k-points, spin-polarised): 44 s on 32 vCPUs (AMD EPYC).", "PBEsol+U single point (24 atoms, 5 k-points, spin-polarised): 10 s on 4 vCPUs (Intel Xeon).", "HSE06 single point (24 atoms, 8 k-points, spin-polarised): 29 s on 32 vCPUs (Intel Xeon).", "r²SCAN+U+rVV10 single point with independent-particle optics (24 atoms, 54 k-points, 267 bands, k·p interpolation between the k-points, spin-polarised): 2.9 min on 16 vCPUs (Intel Xeon).", "r²SCAN+U+rVV10 single point with independent-particle optics (24 atoms, 54 k-points, 1 k-point for the optics, 76 empty bands, spin-polarised): 45 s on 16 vCPUs (AMD EPYC).", "Together these used 97 vCPU-minutes."]}}